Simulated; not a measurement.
{"formula": "FeCoNiGa", "space_group": "F-43m", "property": "band gap", "method": {"name": "HSE06, without phonons or spin–orbit coupling", "program": "dft", "known_error": "In our tests HSE06 and r²SCAN disagreed on which magnets are half-metals, as on Co₂MnSi and Co₂FeSi, and we have no test of one spin's gap against measurement."}, "notes": ["HSE06 exaggerates a metal's splitting of the spins, and can make a half-metal of one that really has no such gap, or no moments.", "The remaining notes are on the crystal's structure and ground state.", "r²SCAN puts the magnetic metals Cr, Fe and Co too low in energy beside many of their compounds, so one that has been made can seem unstable, most of all where that element is among its competing phases.", "r²SCAN can give a metal moments that are too large, or that the real one lacks, and can choose the wrong order."], "caution": "The crystal's structure or ground state is in some doubt; see the notes after the results.", "structure": {"cell": {"a": 5.727}, "sites": [["Fe", "4a", 0, 0, 0], ["Co", "4c", 0.25, 0.25, 0.25], ["Ni", "4d", 0.75, 0.75, 0.75], ["Ga", "4b", 0.5, 0.5, 0.5]], "relaxed_in": "r²SCAN", "starting_structure": "a calculated one from the Alexandria database"}, "values": {"band_gap_eV": 0.0, "gap_of_one_spin_eV": 1.41}, "ground_state": {"method": "r²SCAN", "program": "dft", "energy_above_hull_meV_per_atom": 54, "band_gap_eV": 0.0, "magnetic_order": "ferromagnetic"}, "notes_on_the_results": {"notes": ["It is a half-metal in HSE06: the minority spin has a gap of 1.41 eV, with the Fermi level about 1.3 eV above the gap's lower edge.", "In r²SCAN it isn't a half-metal.", "The remaining notes are on the crystal's structure and ground state.", "The crystal's relaxation moved far from the starting structure.", "The crystal's relaxation began in space group I-4m2 with 4 atoms in the primitive cell, and ended within 0.03 Å of the higher symmetry of space group F-43m."]}, "run_times": {"this_property": ["HSE06 single point with band energies (4 atoms, 7×7×7 k-mesh, bands at 8 k-points, spin-polarised): 26 s on 16 vCPUs (AMD EPYC).", "HSE06 single point (4 atoms, 7×7×7 k-mesh, spin-polarised): 16 s on 16 vCPUs (AMD EPYC).", "Together these used 11 vCPU-minutes."]}}